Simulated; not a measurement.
{"formula": "Tl2MnBr4", "space_group": "P2_1/m", "property": "refractive index and optical absorption", "method": {"name": "r²SCAN+U+rVV10 by independent particles, moved to HSE06's gap, without excitons, local fields, phonons or spin–orbit coupling", "program": "dft", "known_error": "We have no test on magnets, and in our tests on 54 other crystals with direct gaps over 1.2 eV, it missed the refractive index measured below the gap by 3% on average."}, "notes": ["In a magnet one shift for all transitions is crude, and those within an ion's own shell, which colour many such crystals, are missing. If p, d or f levels of Tl form a band edge, spin–orbit coupling mixes them, which can brighten a weak or forbidden transition, though not one that parity forbids, and can shrink the spread between polarisations.", "Spin–orbit coupling, which is left out, narrows the band gap by an estimated 0.43 eV, and may move the onsets by as much.", "The onsets share the error of HSE06's gap. In our tests on 44 magnetic insulators of 3d metals, HSE06 missed the measured gap, mostly an edge of absorption, by 0.7 eV on average, and was usually too wide.", "Coordinates of k are in the reciprocal axes of the conventional cell.", "The remaining notes are on the crystal's structure and ground state.", "In our tests on five chlorides and bromides, the gap in r²SCAN with a U was up to 1.5 eV too narrow.", "With spin–orbit coupling a gap in r²SCAN+U+rVV10 is usually too narrow, so it needn't be nearer the real one than the gap without.", "r²SCAN+U+rVV10 can choose the wrong magnetic order, or give one to a crystal that really has none."], "values": {"refractive_index_at_long_wavelengths": 2.04, "electronic_permittivity": 4.18, "refractive_index_at_589_nm": 2.12, "refractive_index_at_589_nm_by_polarisation": {"along b": 2.07, "nearly perpendicular to the bc plane": 2.11, "at 3° from c": 2.18}, "birefringence_at_long_wavelengths": 0.098, "birefringence_at_589_nm": 0.113, "abbe_number": 19, "onset_of_direct_absorption_at_1_per_μm_eV": 4.24, "onset_above_band_gap_eV": 0.14, "onset_of_direct_absorption_at_10_per_μm_eV": 4.48, "direct_absorption_at_589_nm_per_μm": 0, "efficiency_of_an_ideal_solar_cell_0.5_μm_thick_by_direct_absorption_percent": 0.0}, "structure": {"cell": {"a": 7.15, "b": 7.352, "c": 9.288, "beta": 109.24}, "sites": [["Tl", "2e", 0.2055, 0.25, 0.0438], ["Tl", "2e", 0.272, 0.25, 0.575], ["Mn", "2e", 0.7845, 0.25, 0.2081], ["Br", "2e", 0.5687, 0.25, 0.3696], ["Br", "2e", 0.6047, 0.25, 0.9272], ["Br", "4f", -0.0247, 0.0092, 0.7237]], "relaxed_in": "r²SCAN+U+rVV10 (U = 1.7 eV on Mn)", "starting_structure": "a calculated one from the Alexandria database"}, "ground_state": {"method": "r²SCAN+U+rVV10", "program": "dft", "energy_above_hull_meV_per_atom": 49, "magnetic_order": "antiferromagnetic"}, "notes_on_the_results": {"notes": ["Every transition is moved up by 0.51 eV, which makes the least direct gap 4.21 eV, as in HSE06. The band gap in HSE06 is 4.10 eV, and without phonons nothing is absorbed between the two.", "The transition across r²SCAN+U+rVV10's least direct gap, at a point near k = (0.5, 0.28, −0.01), is weak: its Kane energy 2|p|²/m is 0.40 eV, as a mean over polarisations. The first transition at that point whose mean Kane energy is 1 eV or more lies 0.23 eV higher.", "Some polarisation reaches 1 per μm at 4.23 eV, and at 4.33 eV all of them do, a spread of 0.10 eV. The first polarisation lies at 36° from a and the last at 20° from c, 86° apart.", "Up to 11 eV, the mean ε₂, smoothed by 0.1 eV, has a peak of 8.1 at 5.9 eV."]}, "run_times": {"this_property": ["HSE06 single point with band energies (14 atoms, 18 k-points, bands at 10 k-points, spin-polarised): 49 s on 16 vCPUs (AMD EPYC).", "r²SCAN+U+rVV10 single point with independent-particle optics (14 atoms, 90 k-points, 159 bands, k·p interpolation between the k-points, spin-polarised): 72 s on 16 vCPUs (AMD EPYC).", "r²SCAN+U+rVV10 single point with independent-particle optics (14 atoms, 90 k-points, 1 k-point for the optics, 48 empty bands, spin-polarised): 53 s on 16 vCPUs (AMD EPYC).", "Together these used 46 vCPU-minutes."]}}